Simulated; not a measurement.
{"formula": "CsRb2AuO2", "space_group": "Pnma", "property": "relaxed structure and formation energy", "method": {"name": "r²SCAN+rVV10", "program": "dft"}, "notes": ["A learned potential took the relaxation's first steps, and DFT finished it. No distortion of lower symmetry was looked for, except any that an order of spins or orbitals brings, so the crystal may be unstable against one.", "The values with spin–orbit coupling rest on a further run, with no atom moved. All the others leave it out.", "The hull is built from a list of measured and predicted phases of these elements, in the same method. Most of those were relaxed by a learned potential and then loosely by DFT, which in a few left the potential's cell as it was.", "In our tests the cohesive energies of 22 transition metals missed by 0.4 eV per atom on average, and a compound carries its elements' errors in proportion.", "A label such as O1 counts that element's sites, in the structure's order.", "The formation energy is relative to bcc Cs, bcc Rb, fcc Au and O₂ molecules.", "Our list of phases has no other structure of this formula, so none was compared.", "In our tests on compounds of Rh, Ir, Pd, Pt or Au with oxygen or a halogen, the gap in r²SCAN+rVV10 was typically 30 to 50% narrower than HSE06's, which may itself be too wide.", "With spin–orbit coupling a gap in r²SCAN+rVV10 is usually too narrow, so it needn't be nearer the real one than the gap without."], "structure": {"cell": {"a": 12.734, "b": 7.554, "c": 6.307}, "sites": [["Cs", "4c", 0.0997, 0.25, 0.1964], ["Rb", "8d", 0.1379, 0.0002, 0.6683], ["Au", "4c", 0.3783, 0.25, 0.6899], ["O", "4c", 0.2724, 0.25, 0.4549], ["O", "4c", 0.4805, 0.25, 0.9309]], "relaxed_in": "r²SCAN+rVV10", "before_relaxation": {"source": "a guess, made by putting other elements into another crystal's structure, and relaxing or resizing it with learned potentials", "space_group": "Pnma", "cell": {"a": 12.785, "b": 7.603, "c": 6.376}, "sites": [["Cs", "4c", 0.0954, 0.25, 0.194], ["Rb", "8d", 0.1401, 0.0007, 0.6583], ["Au", "4c", 0.3774, 0.25, 0.6847], ["O", "4c", 0.2738, 0.25, 0.4448], ["O", "4c", 0.4792, 0.25, 0.9271]]}}, "values": {"formation_energy_eV_per_atom": -1.164, "energy_above_hull_meV_per_atom": 0, "cohesive_energy_eV_per_atom": 3.16, "band_gap_eV": 2.27, "gap_is_direct": true, "least_direct_gap_eV": 2.27, "density_g_per_cm3": 5.83, "volume_Å3_per_atom": 25.28, "magnetic_order": "none", "formation_energy_with_spin_orbit_eV_per_atom": -1.164, "band_gap_with_spin_orbit_eV": 2.15, "least_direct_gap_with_spin_orbit_eV": 2.18, "dimensions_of_bonding": 3, "is_polar": false, "nearest_neighbours_Å": {"Au–O": 2.0, "Cs–O": 2.74, "Rb–O": 2.82}, "neighbours": {"Cs": "2 O at 2.74 and 2.80 Å (86° apart) [4 more O at 4.18 to 4.28 Å]", "Rb": "4 O at 2.82 to 2.88 Å [RbO₄, with angles of 83 to 150°]", "Au": "2 O at 2.00 Å (178° apart)", "O1": "1 Au at 2.00 Å, 1 Cs at 2.74 Å and 4 Rb (2 at 2.85 and 2 at 2.88 Å) [OAuCsRb₄ octahedron, angles 79 to 101°]", "O2": "1 Au at 2.00 Å, 1 Cs at 2.80 Å and 4 Rb (2 at 2.82 and 2 at 2.84 Å) [OAuCsRb₄ octahedron, angles 79 to 107°]"}, "shortest_distances_of_other_pairs_Å": {"Cs–Rb": 3.56, "Rb–Au": 3.57, "Cs–Au": 3.73, "Rb–Rb": 3.77}, "lowest_mixture_of_other_formulas": [{"formula": "Rb3AuO2", "space_group": "P2_1/c", "share_of_atoms": 0.667, "formation_energy_eV_per_atom": -1.143, "structure_is_by_analogy": true}, {"formula": "Cs3AuO2", "space_group": "P2_1/c", "share_of_atoms": 0.333, "formation_energy_eV_per_atom": -1.183, "structure_is_from": "the Materials Project"}], "energy_above_that_mixture_meV_per_atom": -7}, "notes_on_the_results": {"notes": ["The relaxed crystal is itself among the listed phases, one built by analogy with a form of CsK₂AuO₂.", "No moments survive from a start with parallel spins.", "The band gap is direct, at the zone-boundary point k = (0, 0.5, 0). Here k is in the reciprocal axes of the conventional cell."], "on_the_method": {"known_error": "On compounds with a large volume per atom in our tests, it missed measured formation enthalpies by 0.06 eV per atom and volumes by 1.7% on average. Its competing phases and elements may have used any of our builds. Put on one zero, their energies agreed within 0.13 meV per atom in nine of ten, but about one magnetic run in fifty ended in another state."}}, "run_times": {"relaxation_and_ground_state": ["The learned potential PET-MAD, first guess at the structure, which DFT may not use (24 atoms): 23 s on 4 vCPUs (Intel Xeon).", "r²SCAN+rVV10 single point, 2 runs (24 atoms): 13 s (18 k-points, spin-polarised) and 17 s (90 k-points) on 16 vCPUs (Intel Xeon).", "r²SCAN+rVV10 single point (24 atoms, 12 k-points): 17 s on 4 vCPUs (Intel Xeon).", "r²SCAN+rVV10 relaxation (24 atoms, 18 k-points, 5 steps): 10 s on 16 vCPUs (Intel Xeon).", "r²SCAN+rVV10 single point with band energies, 3 runs (24 atoms, 18 k-points): from 15 s (bands at 49 k-points) to 18 s (bands at 37 k-points) on 16 vCPUs (Intel Xeon), summing to 48 s.", "r²SCAN+rVV10+SOC single point with band energies, 2 runs (24 atoms, 12 k-points): 20 s (bands at 12 k-points) and 25 s (with a search for the band edges over many further k-points) on 16 vCPUs (Intel Xeon).", "Together these used 38 vCPU-minutes."]}}